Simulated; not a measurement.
{"fragment": "AlH2(CH3)", "formula": "AlCH5", "face": "θ-CuAl₂(101)", "about": "Part of a network of reactions for the thermal atomic layer deposition of CuAl2 on itself. The slab was cut from the crystal at rev-vdW-DF2's lattice (a = 6.044, c = 4.870 Å), and is 6.3 Å thick, with its lowest 42% of atoms held and Al and Cu outermost. In rev-vdW-DF2 its surface energy is 20% above that of the lowest face that was tried, (001), at chemical potentials midway between those of the film's equilibria with its two neighbouring solids. In rev-vdW-DF2's tests of this slab with Cl, CO and an adatom, a finer k-mesh than the energies' moved an energy of adsorption by up to 0.03 eV (2.5%), a wider cell (where the site was the same) by 0.01 eV (1.1%), and more held layers by 0.11 eV (10.4%), where the percentages are of those energies' mean size. By rev-vdW-DF2's static energies this ending would take up more Al even at the film's Al-poor limit, so a lone fragment here binds to a face that would probably be partly covered. The film is taken to be this form of the crystal, though it may grow in another, or be amorphous.", "method": "Plane-wave PAW DFT. rev-vdW-DF2 made the structures and vibrations, from starts that learned potentials proposed, and r²SCAN+rVV10, optB88-vdW and RPBE are single points on those structures. optB88-vdW is close kin to rev-vdW-DF2, so their agreement shows little, and RPBE has no dispersion, so it binds large fragments too weakly. A star marks what is adsorbed. Each fragment is alone in its cell on a clean face, where a film that grows is crowded and rough. Energies are electronic, with no zero-point energy unless they say so. The slab is Al48Cu24, with its lowest 30 atoms held, in a cell of 1.41 nm² by 25 Å, with a dipole correction. Its k-mesh is 2×2 shifted for structures and 3×3 shifted for energies, which are extrapolated from a Gaussian smearing of 0.2 eV. Each energy had a search for lower electronic states. rev-vdW-DF2's also tested for a magnet, and the other methods have spin only where it found one. Free molecules and solids were relaxed in rev-vdW-DF2 too, in cells and meshes of their own, and each method has one cutoff for them and the slab. Atoms count as bonded within 1.22 times the sum of their covalent radii plus 0.1 Å, and hollows of different stacking aren't told apart. Wavenumbers are with the slab held still, so by the reduced mass the stretch of a bond to one of its atoms is too low, by up to about half where that atom is much the lighter.", "search": "The learned potential PET-MAD relaxed 40 starts, which were made by docking it at random sites. It then tried 16 changes to the lowest. Another learned potential relaxed 96 more starts. DFT relaxed 5 of the proposed structures.", "known_errors": ["Against 9 binding energies of H, O and small molecules on Ru, Rh and Ir, derived from measurements, the mean absolute error was 0.33 eV (29% of the mean size) in rev-vdW-DF2, 0.49 (43%) in r²SCAN+rVV10, 0.33 (29%) in optB88-vdW and 0.29 (25%) in RPBE. In rev-vdW-DF2, all of them were too strong. RPBE's error is mostly that of NH₃ and two alkanes, which it binds too weakly or not at all. In rev-vdW-DF2, 7 differences between them of over 0.2 eV (0.61 on average) were 25% off, and 100% had the right sign. So rev-vdW-DF2 missed our pass mark (0.2 eV and 25%, with differences under 50% off and 85% right in sign). Trends between faces are barely tested. No measured case had a halogen, a precursor or a large ligand, or was on Mo or a compound.", "In all 26 whole reactions that were checked against tabulated enthalpies (of metal halides, carbonyls and RuO₄), all four methods put the way from the gaseous precursor to the film too far uphill, by a mean 1.6 to 1.9 eV a molecule (47% to 57% of the mean size). Their spread doesn't show this error, and how it's shared among the steps is unknown.", "A random 75 early fragments were searched again, about three times as hard and from another seed. In rev-vdW-DF2 that found a state over 0.1 eV lower (3% of a mean formation energy) in 6 of them, by at most 0.8 eV. The larger ones among them had had about 50 to 65 starts on PET-MAD, where later ones have 112."], "first_starts_that_became_something_else_on_PET-MAD": {"AlH(CH3)* + H*": 10}, "adsorption_energy_eV": {"reaction": "AlH2(CH3)(g) → AlH2(CH3)*", "rev-vdW-DF2": -1.63, "r²SCAN+rVV10": -1.84, "optB88-vdW": -1.59, "RPBE": -1.15, "range": "0.69 eV, 44% of their mean size (0.25 eV without RPBE)", "signs": "agree"}, "formation_energy_eV": {"reaction": "Al(solid) + CH4(g) + 0.5 H2(g) → AlH2(CH3)*", "rev-vdW-DF2": -0.04, "r²SCAN+rVV10": -0.09, "optB88-vdW": -0.18, "RPBE": 0.4, "range": "0.58 eV, 327% of their mean size (0.14 eV without RPBE)", "signs": "differ, but only by RPBE's"}, "desorption": {"about": "Whole, by detailed balance with an ideal gas, assuming that every collision sticks with no barrier, on 15 sites a nm². It may react sooner. The adsorbate's atoms vibrate harmonically on a rigid slab, with imaginary modes and those under 50 cm⁻¹ raised to that, which understates the entropy of what is loosely bound.", "°C": [200, 300, 400], "rev-vdW-DF2_zero_point_change_on_adsorbing_eV": 0.07, "free_energy_of_adsorption_at_10_Pa_eV": {"rev-vdW-DF2": [-0.32, -0.06, 0.2], "r²SCAN+rVV10": [-0.53, -0.27, -0.01], "optB88-vdW": [-0.28, -0.02, 0.24], "RPBE": [0.16, 0.42, 0.68]}, "log10_rate_constant_per_s": {"rev-vdW-DF2": [0.7, 3.5, 5.5], "r²SCAN+rVV10": [-1.6, 1.7, 3.9], "optB88-vdW": [1.1, 3.8, 5.8], "RPBE": [5.8, 7.8, 9.1], "range": [7.4, 6.1, 5.2], "range_without_RPBE": [2.7, 2.1, 1.9]}}, "in_rev-vdW-DF2": {"bonded": "Al to 2 Al and 1 Cu; H to 1 Al (×2)", "bonds_to_the_slab_Å": {"Al1–Cu(s)": [2.44], "Al1–Al(s)": [2.76, 3.13], "H6–Al(s)": [1.78], "H7–Al(s)": [1.76]}, "own_bonds_Å": {"Al1–C2": 1.96, "C2–H3": 1.1, "C2–H4": 1.1, "C2–H5": 1.1, "Al1–H6": 1.74, "Al1–H7": 1.75}, "bader_charge_e": -0.35, "bader_charges_e": {"Al1": 1.99, "C2": -0.71, "H3": 0.01, "H4": 0.01, "H5": 0.0, "H6": -0.81, "H7": -0.83}, "work_function_eV": {"clean": 4.6, "with_it": 4.51}, "d_band_centre_of_the_bonded_atoms_when_clean_eV": -3.3, "largest_move_of_a_slab_atom_Å": 0.42, "wavenumbers_cm-1": "66 75 94 140 174 214 460 592 623 637 652 873 1156 1167 1274 1396 1399 1476 2937 3016 3018", "poses_and_their_eV_above_it_on_the_structures_mesh": [["Al to 2 Al and 1 Cu; H to 1 Al (×2)", 0.0], ["Al to 2 Al and 1 Cu; H to 1 Al (×2)", 0.11], ["Al to 2 Al and 1 Cu; H to 1 Al (×2)", 0.28]], "structure_Å": "Al1 0.00 0.00 1.57; C2 0.36 0.25 3.49; H3 1.43 0.10 3.70; H4 -0.22 -0.45 4.10; H5 0.10 1.28 3.80; H6 -1.71 -0.10 1.26; H7 0.05 -1.71 1.20; Al(s) 0.38 -1.74 -0.53; Cu(s) 1.40 0.68 -0.31; Al(s) -0.02 2.70 -0.01; Al(s) -2.76 -0.80 0.01"}, "run_times": ["a search for a fragment's poses with the learned potential PET-MAD (79 atoms): 274 s on 16 vCPUs (Intel Xeon).", "relaxations with a learned potential, and not DFT (79 atoms): 20 s on one shared H100.", "rev-vdW-DF2 relaxation of a slab, 6 runs (72 to 79 atoms): 53 to 244 s each on 16 vCPUs (AMD EPYC, Intel Xeon).", "rev-vdW-DF2 single point on a slab, with a search for lower electronic states, 3 runs (72 to 79 atoms): 18 to 440 s each on 16 vCPUs (AMD EPYC, Intel Xeon).", "r²SCAN+rVV10 single point on a slab, with a search for lower electronic states, 2 runs (72 to 79 atoms): 322 to 762 s each on 16 vCPUs (Intel Xeon).", "optB88-vdW single point on a slab, with a search for lower electronic states, 2 runs (72 to 79 atoms): 32 to 57 s each on 16 vCPUs (Intel Xeon).", "RPBE single point on a slab, with a search for lower electronic states, 2 runs (72 to 79 atoms): 27 to 51 s each on 16 vCPUs (AMD EPYC, Intel Xeon).", "rev-vdW-DF2 force constants of an adsorbate by finite differences in the DFT code, 2 runs (79 atoms): 284 to 378 s each on 16 vCPUs (AMD EPYC, Intel Xeon)."]}